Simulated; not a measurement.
{"formula": "RbF", "space_group": "Pm-3m", "property": "elastic stiffness", "method": {"name": "r²SCAN, from the stresses under strains of about 1% with the atoms relaxed, at 0 K", "program": "dft", "known_error": "In our tests of r²SCAN on semiconductors and insulators without moments, the bulk modulus was typically 6% from the measured one (167 crystals), and the shear modulus 4%, mostly too high (57)."}, "notes": ["The constants are the independent ones, in Voigt's notation.", "The first three moduli are a polycrystal's, as Hill's means of Reuss's and Voigt's bounds, and they give the sound speeds and the Debye temperature. The hydrostatic bulk modulus is a single crystal's, in the limit of zero pressure. The minimum conductivity is Cahill's estimate of what vibrations alone would carry in the same solid fully disordered, at high temperature, and isn't the crystal's.", "An elastically stable crystal can still have unstable vibrations.", "The remaining notes are on the crystal's structure and ground state.", "A real form can lie above another if it is made at high pressure or temperature. DFT can also misrank two forms, as r²SCAN puts rutile above anatase, and hcp Co above bcc.", "The gap of a halide in r²SCAN is typically 25 to 35% too narrow, by our tests."], "caution": "Some of these results are doubtful; see the notes after them.", "structure": {"cell": {"a": 3.376}, "sites": [["Rb", "1a", 0, 0, 0], ["F", "1b", 0.5, 0.5, 0.5]], "relaxed_in": "r²SCAN", "starting_structure": "a calculated one from the Materials Project"}, "values": {"bulk_modulus_GPa": 37.3, "shear_modulus_GPa": 17.7, "young_modulus_GPa": 45.9, "poisson_ratio": 0.29, "elastically_stable": true, "elastic_constants_GPa": {"C11": 92.0, "C12": 10.0, "C44": 9.3}, "density_g_per_cm3": 4.51, "hydrostatic_bulk_modulus_GPa": 37.3, "bulk_modulus_bounds_GPa": [37.3, 37.3], "shear_modulus_bounds_GPa": [13.5, 22.0], "universal_anisotropy_index": 3.1, "bulk_over_shear_modulus": 2.1, "young_moduli_along_x_y_z_GPa": [90.0, 90.0, 90.0], "linear_compressibilities_along_x_y_z_per_TPa": [8.93, 8.93, 8.93], "longitudinal_sound_speed_km_per_s": 3.68, "transverse_sound_speed_km_per_s": 1.98, "mean_sound_speed_km_per_s": 2.21, "debye_temperature_K": 246, "minimum_lattice_thermal_conductivity_W_per_m_K": 0.59}, "measured": ["Measured on RbF (NaCl structure, Fm-3m): Debye temperature 212 K (298 K, from elastic constants, from room-temperature elastic constants).", "Measured on RbF (Fm-3m): Debye temperature 224 K (from elastic constants).", "Measured on RbF (rocksalt, Fm-3m): Debye temperature 221 K (calorimetric, low-temperature limit).", "Measured on RbF (rock salt, Fm-3m): Poisson's ratio 0.299 (295 K, Hill average of single-crystal constants, ultrasonic pulse).", "Measured on RbF (NaCl structure, Fm-3m): Poisson's ratio 0.299 (polycrystal, 298 K, Voigt-Reuss-Hill average of single-crystal constants, from single-crystal elastic constants).", "Measured on RbF (NaCl structure, Fm-3m): Young's modulus 33.35 GPa (polycrystal, 298 K, Voigt-Reuss-Hill average of single-crystal constants, from single-crystal elastic constants).", "Measured on RbF (NaCl structure, Fm-3m): bulk modulus 27.72 GPa (298 K, from single-crystal elastic constants).", "Measured on RbF (rocksalt, Fm-3m): bulk modulus 26.2 GPa (293 K).", "Measured on RbF (NaCl structure, Fm-3m): bulk modulus 26.2 GPa (298 K, adiabatic).", "Measured on RbF (halite type, Fm-3m): density 3.86 g/cm³.", "Measured on RbF (NaCl structure, Fm-3m): density 3.844 g/cm³ (298 K, X-ray density, X-ray diffraction).", "Measured on RbF (rock salt, Fm-3m): longitudinal speed of sound 3.416 km/s (295 K, Hill average of single-crystal constants, ultrasonic pulse).", "Measured on RbF (rock salt, Fm-3m): longitudinal speed of sound 3.42 km/s (polycrystal).", "Measured on RbF (Fm-3m): shear modulus 12.7 GPa (single crystal, Voigt-Reuss-Hill average of single-crystal constants).", "Measured on RbF (Fm-3m): shear modulus 12.7 GPa.", "Measured on RbF (rock salt, Fm-3m): shear modulus 12.84 GPa (295 K, Hill average of single-crystal constants, ultrasonic pulse).", "Measured on RbF (rock salt, Fm-3m): transverse speed of sound 1.82 km/s (polycrystal)."], "ground_state": {"method": "r²SCAN", "program": "dft", "energy_above_hull_meV_per_atom": 52, "magnetic_order": "none"}, "notes_on_the_results": {"notes": ["The crystal is so anisotropic that its polycrystal's shear modulus, and what follows from that, is only a rough guide.", "The remaining notes are on the crystal's structure and ground state.", "The crystal lies 52 meV per atom above another structure of this formula, a measured one (COD 9008708) in space group Fm-3m."]}, "run_times": {"this_property": ["r²SCAN relaxation in a fixed cell for the elastic constants, 2 runs (2 atoms, 500 k-points, 1 step): 4 to 7 s each on 4 vCPUs."]}}